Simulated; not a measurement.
{"material": "amorphous SiO₂/largely crystalline HfO₂ with an oxide layer of 75% W and 25% Rb", "family": "dipole layers between amorphous silica and largely crystalline hafnia", "design": {"dopant": "W", "codopant": "Rb", "share": 25}, "added_cations_1e14_per_cm2": {"Rb": 1.81, "W": 5.44}, "method": "Learned potentials made this structure. NEP89 quenched the two films, and PET-MAD relaxed them, and then, with every mass set to 25 u, melted the middle of the stack at 5000 K, held it at 3200 K for 4.5 ps, cooled it to 1400 K in 9 ps and then to 100 K, and relaxed it. r²SCAN at 500 eV (PAW, Γ point, dipole correction) then relaxed it for up to 12 steps, towards 0.12 eV/Å. Atoms tagged 0 stayed where the potentials put them, and those tagged 2 moved as one body. The undoped stacks' and crystalline oxides' values were calculated beforehand in the DFT code, with the same PAW files. A threshold shift is the vacuum step of a blank, which is the same stack with a layer of HfO₂, less this stack's.", "check_against_measurements": "This method missed its check: for six elements, differences between mean shifts were 0.32 V off, where 0.25 was allowed and predicting no change gives 0.44. That supports a large change's direction, and not its size. The other quantities are unchecked. No measured shift was compared for Rb. No measured shift was compared for W.", "limits": "There is no silicon channel, gate metal or fixed charge, and the layer was put at the interface by hand. The potentials have no explicit long-range electrostatics. PET-MAD's energies favour large dipoles more than r²SCAN's do, so it probably exaggerates differences between layers. The slab's free faces can set its gap. The melt's height is fixed by an assumed volume for each oxide, which the added thickness mostly repeats.", "note": "This is one small glass. Its step scatters from glass to glass by 0.6 to 1.2 V, depending on the layer, so only the mean of many is a prediction. A state's shares are as the DFT code divides it among the atoms, and another division would give other shares.", "zero_of_the_shifts": "The blank only adds HfO₂ to HfO₂, which should shift nothing, yet its vacuum step lies 0.26 ± 0.05 V from that of the stack with no layer, for an unknown cause. So the zero of these shifts is unsure by about that much, and those from the blank were mostly more negative than the measured ones.", "threshold_shift_of_all_cells_V": {"mean": -0.943, "standard_error": 0.091, "cells": 125, "mean_from_the_stack_with_no_layer": -0.665}, "r2SCAN": {"vacuum_step_hafnia_less_silica_eV": 0.614, "slab_gap_eV": 2.417, "highest_filled_state_shares": {"Si": 0.0, "O": 0.95, "Hf": 0.05, "W": 0.0, "Rb": 0.0}, "lowest_empty_state_shares": {"Si": 0.01, "O": 0.4, "Hf": 0.03, "W": 0.56, "Rb": 0.0}, "threshold_shift_V": -3.016, "largest_force_left_eV_per_angstrom": 0.087, "dopants": {"Rb": {"effective_coordination_number": 6.57, "oxygen_bond_angstrom": 2.91, "share_of_its_oxygens_on_Si": 0.6, "share_of_its_oxygens_on_Hf": 0.27}, "W": {"effective_coordination_number": 4.78, "oxygen_bond_angstrom": 1.851, "share_of_its_oxygens_on_Si": 0.25, "share_of_its_oxygens_on_Hf": 0.57}}, "Si_O_Si_bridges": 44, "oxygens_on_one_Si": 8, "O_O_bonds": 0}, "structure_from_the_learned_potentials": {"cell_angstrom": [10.5, 10.5, 30.0], "elements": "Si O O O O O Si Si Si O O Si O O O O Si O Si O O Si Si O O O Si O O Si O O Si Si O Si O Si O O Si Si Si O O O O O Si O O O O O O O O O Si O O O Si O Si O Si O O O Si O Hf Hf Hf O O O O O O O O O O O O Hf Hf Hf O O Hf Hf Hf O Hf Hf O Hf Hf O O O O O Hf O O O Hf Hf O Hf O O O Hf O Hf O O O O O O O O Hf O O O O O O Hf Hf Hf O Hf O O O O O O W O O W O O W O O O W W O Rb O W O O O O O O Rb O O", "tags": "111000101110100101011000000101000111100011001001010100101011011010010101222211222112211111121122212121211122111121112212211112222212212122211122111111111111111111111111111", "positions_angstrom": [[1.002, 6.098, 12.956], [8.821, 5.357, 9.762], [6.619, 1.212, 10.015], [1.648, 9.165, 5.451], [3.771, 7.743, 5.073], [7.476, 1.032, 5.714], [4.919, 1.575, 12.665], [8.667, 5.42, 8.127], [7.47, 5.224, 10.699], [4.007, 0.283, 12.323], [7.797, 5.087, 12.262], [5.131, 8.196, 5.86], [10.282, 8.978, 11.777], [7.151, 5.95, 8.008], [3.136, 3.356, 7.017], [6.469, 6.497, 10.555], [9.757, 3.975, 6.105], [1.092, 4.603, 13.535], [4.71, 3.02, 6.989], [9.183, 3.821, 14.02], [1.781, 4.758, 9.056], [0.182, 9.459, 6.067], [2.316, 7.725, 5.77], [6.136, 0.165, 7.737], [9.752, 8.157, 5.73], [8.655, 4.036, 7.294], [6.038, 0.501, 6.177], [2.365, 9.248, 11.069], [9.465, 2.635, 5.3], [1.84, 6.244, 9.918], [4.958, 1.707, 6.051], [1.26, 6.576, 5.35], [10.224, 6.617, 5.915], [3.936, 9.622, 11.211], [1.174, 5.017, 19.453], [5.783, 2.626, 10.004], [9.978, 6.643, 12.799], [5.891, 5.716, 7.019], [1.317, 1.88, 8.318], [0.708, 3.971, 6.822], [6.018, 10.368, 9.294], [7.857, 4.683, 13.822], [0.189, 0.71, 8.477], [9.818, 6.382, 7.486], [7.772, 8.113, 12.077], [0.458, 9.828, 7.643], [9.933, 0.17, 5.351], [6.784, 3.858, 10.191], [9.016, 1.282, 6.068], [6.567, 3.798, 14.203], [6.062, 6.858, 5.845], [0.285, 0.016, 9.945], [9.345, 1.273, 7.688], [4.539, 5.926, 7.91], [4.461, 10.176, 9.757], [2.402, 7.455, 7.38], [0.794, 7.575, 9.764], [9.585, 5.311, 5.177], [0.837, 9.027, 10.552], [3.28, 7.045, 9.694], [4.741, 8.423, 7.431], [5.043, 8.47, 11.622], [9.27, 8.119, 12.719], [5.104, 2.772, 8.533], [6.517, 8.035, 11.054], [5.697, 9.625, 5.354], [1.774, 3.389, 7.887], [1.768, 5.985, 11.528], [5.662, 4.224, 6.419], [4.831, 2.542, 11.324], [3.788, 7.325, 8.187], [6.846, 9.075, 9.822], [4.406, 4.452, 24.487], [7.906, 9.704, 24.505], [6.156, 1.788, 23.39], [7.906, 0.672, 23.113], [2.666, 7.337, 21.175], [0.804, 0.254, 19.499], [6.157, 8.41, 24.874], [4.407, 3.199, 22.902], [7.91, 8.454, 22.92], [9.723, 7.347, 21.293], [7.854, 10.074, 19.328], [6.154, 5.599, 24.919], [6.152, 0.353, 24.926], [2.878, 2.154, 21.192], [6.185, 1.991, 21.262], [2.657, 6.393, 18.917], [4.35, 8.675, 20.772], [6.038, 6.042, 19.552], [6.134, 9.754, 21.072], [4.406, 0.672, 23.105], [9.14, 9.993, 15.799], [1.185, 3.803, 17.725], [4.405, 9.706, 24.502], [0.905, 0.673, 23.106], [0.906, 4.453, 24.492], [9.902, 6.083, 19.649], [4.408, 8.451, 22.918], [6.104, 0.707, 19.66], [7.904, 4.452, 24.49], [2.47, 5.304, 17.302], [2.656, 0.356, 24.923], [7.751, 1.981, 18.996], [4.419, 10.174, 19.222], [0.89, 7.593, 19.229], [2.657, 7.042, 23.399], [9.652, 3.16, 24.865], [9.618, 9.744, 20.821], [7.45, 3.042, 16.396], [4.498, 3.418, 20.796], [0.985, 8.788, 20.845], [9.659, 8.412, 24.875], [7.878, 8.545, 20.793], [9.235, 1.733, 21.049], [1.876, 3.352, 15.685], [7.906, 5.927, 23.107], [9.655, 1.79, 23.394], [9.475, 0.313, 17.589], [9.657, 7.043, 23.4], [2.658, 5.6, 24.92], [2.67, 9.884, 20.97], [6.107, 7.258, 21.224], [9.284, 4.691, 20.847], [4.1, 5.024, 19.672], [2.657, 3.16, 24.858], [0.901, 3.2, 22.908], [9.657, 0.355, 24.927], [2.656, 1.789, 23.388], [7.905, 3.2, 22.905], [6.226, 4.577, 21.015], [9.656, 5.6, 24.92], [0.907, 5.925, 23.106], [9.576, 4.966, 17.815], [0.906, 8.45, 22.918], [7.891, 3.378, 20.81], [0.906, 9.707, 24.501], [6.156, 7.042, 23.398], [6.155, 3.158, 24.859], [2.856, 1.013, 19.572], [4.519, 7.44, 19.156], [2.528, 7.906, 16.977], [4.407, 5.925, 23.101], [2.656, 8.412, 24.872], [4.614, 2.24, 14.098], [5.702, 1.131, 16.183], [8.548, 3.398, 17.774], [5.526, 7.564, 14.991], [4.673, 2.169, 19.257], [6.504, 1.937, 14.91], [1.726, 7.1, 14.084], [10.38, 7.205, 16.384], [9.492, 0.68, 19.462], [7.944, 7.05, 19.401], [7.858, 6.008, 14.812], [7.378, 4.371, 18.824], [6.895, 7.152, 15.927], [0.405, 3.219, 14.678], [8.128, 0.973, 14.942], [8.976, 1.132, 12.033], [6.462, 1.144, 13.073], [1.281, 7.964, 15.749], [7.714, 8.682, 16.459], [10.038, 3.042, 16.345], [0.732, 9.673, 15.62], [9.994, 2.599, 18.763], [6.244, 6.259, 17.298], [9.157, 8.839, 14.125], [3.953, 4.915, 14.966], [2.17, 2.254, 18.224], [0.499, 1.685, 13.903]]}, "structure_after_r2SCAN": {"cell_angstrom": [10.5, 10.5, 30.0], "elements": "Si O O O O O Si Si Si O O Si O O O O Si O Si O O Si Si O O O Si O O Si O O Si Si O Si O Si O O Si Si Si O O O O O Si O O O O O O O O O Si O O O Si O Si O Si O O O Si O Hf Hf Hf O O O O O O O O O O O O Hf Hf Hf O O Hf Hf Hf O Hf Hf O Hf Hf O O O O O Hf O O O Hf Hf O Hf O O O Hf O Hf O O O O O O O O Hf O O O O O O Hf Hf Hf O Hf O O O O O O W O O W O O W O O O W W O Rb O W O O O O O O Rb O O", "tags": "111000101110100101011000000101000111100011001001010100101011011010010101222211222112211111121122212121211122111121112212211112222212212122211122111111111111111111111111111", "positions_angstrom": [[0.951, 5.943, 12.88], [8.799, 5.337, 9.758], [6.579, 1.181, 10.011], [1.648, 9.165, 5.451], [3.771, 7.743, 5.073], [7.476, 1.032, 5.714], [4.858, 1.524, 12.624], [8.667, 5.42, 8.127], [7.432, 5.199, 10.686], [3.907, 0.264, 12.263], [7.716, 5.061, 12.245], [5.131, 8.196, 5.86], [10.242, 8.907, 11.727], [7.151, 5.95, 8.008], [3.136, 3.356, 7.017], [6.418, 6.463, 10.512], [9.757, 3.975, 6.105], [0.99, 4.434, 13.404], [4.71, 3.02, 6.989], [9.113, 3.581, 13.842], [1.783, 4.73, 9.029], [0.182, 9.459, 6.067], [2.316, 7.725, 5.77], [6.136, 0.165, 7.737], [9.752, 8.157, 5.73], [8.655, 4.036, 7.294], [6.038, 0.501, 6.177], [2.334, 9.182, 11.026], [9.465, 2.635, 5.3], [1.84, 6.212, 9.898], [4.958, 1.707, 6.051], [1.26, 6.576, 5.35], [10.224, 6.617, 5.915], [3.892, 9.588, 11.178], [1.103, 4.721, 19.31], [5.762, 2.604, 10.008], [9.947, 6.51, 12.631], [5.891, 5.716, 7.019], [1.317, 1.88, 8.318], [0.708, 3.971, 6.822], [5.982, 10.344, 9.287], [7.818, 4.513, 13.765], [0.189, 0.71, 8.477], [9.818, 6.382, 7.486], [7.756, 8.058, 12.007], [0.458, 9.828, 7.643], [9.933, 0.17, 5.351], [6.777, 3.826, 10.162], [9.016, 1.282, 6.068], [6.511, 3.657, 14.121], [6.062, 6.858, 5.845], [0.278, -0.012, 9.928], [9.345, 1.273, 7.688], [4.539, 5.926, 7.91], [4.419, 10.145, 9.72], [2.402, 7.455, 7.38], [0.784, 7.524, 9.728], [9.585, 5.311, 5.177], [0.808, 8.978, 10.525], [3.278, 7.02, 9.684], [4.741, 8.423, 7.431], [5.015, 8.453, 11.587], [9.255, 7.988, 12.646], [5.104, 2.772, 8.533], [6.482, 7.998, 11.019], [5.697, 9.625, 5.354], [1.774, 3.389, 7.887], [1.773, 5.886, 11.478], [5.662, 4.224, 6.419], [4.778, 2.523, 11.296], [3.788, 7.325, 8.187], [6.804, 9.036, 9.779], [4.356, 4.142, 24.343], [7.856, 9.394, 24.361], [6.105, 1.477, 23.246], [7.856, 0.362, 22.969], [2.606, 7.04, 21.024], [0.738, -0.031, 19.322], [6.107, 8.1, 24.73], [4.357, 2.889, 22.758], [7.859, 8.143, 22.776], [9.672, 7.068, 21.139], [7.829, 9.802, 19.203], [6.103, 5.289, 24.776], [6.102, 0.043, 24.782], [2.824, 1.846, 21.024], [6.13, 1.698, 21.117], [2.604, 6.104, 18.832], [4.3, 8.395, 20.634], [5.976, 5.76, 19.421], [6.085, 9.467, 20.921], [4.356, 0.361, 22.961], [9.099, 9.844, 15.729], [1.16, 3.532, 17.586], [4.355, 9.396, 24.358], [0.855, 0.363, 22.962], [0.855, 4.143, 24.349], [9.844, 5.819, 19.503], [4.358, 8.141, 22.775], [6.051, 0.422, 19.518], [7.854, 4.141, 24.347], [2.443, 5.034, 17.197], [2.605, 0.046, 24.779], [7.714, 1.729, 18.905], [4.377, 9.88, 19.072], [0.833, 7.317, 19.09], [2.607, 6.732, 23.256], [9.602, 2.85, 24.722], [9.572, 9.484, 20.723], [7.375, 2.795, 16.278], [4.443, 3.11, 20.66], [0.929, 8.499, 20.718], [9.608, 8.102, 24.732], [7.83, 8.258, 20.662], [9.231, 1.475, 20.928], [1.832, 3.154, 15.504], [7.856, 5.617, 22.963], [9.605, 1.48, 23.25], [9.366, 0.183, 17.47], [9.607, 6.733, 23.257], [2.607, 5.29, 24.776], [2.611, 9.592, 20.81], [6.064, 6.97, 21.077], [9.203, 4.426, 20.683], [4.042, 4.729, 19.555], [2.607, 2.85, 24.714], [0.851, 2.89, 22.764], [9.607, 0.045, 24.783], [2.606, 1.479, 23.245], [7.855, 2.89, 22.761], [6.171, 4.289, 20.866], [9.605, 5.29, 24.776], [0.857, 5.614, 22.962], [9.506, 4.718, 17.648], [0.856, 8.14, 22.775], [7.826, 3.109, 20.699], [0.856, 9.396, 24.357], [6.106, 6.732, 23.255], [6.104, 2.848, 24.716], [2.805, 0.718, 19.408], [4.461, 7.149, 19.028], [2.504, 7.655, 16.863], [4.357, 5.615, 22.958], [2.606, 8.102, 24.729], [4.567, 2.137, 14.073], [5.648, 0.869, 16.052], [8.514, 3.15, 17.664], [5.583, 7.406, 14.843], [4.628, 1.882, 19.107], [6.462, 1.765, 14.852], [1.67, 6.932, 13.996], [10.37, 6.941, 16.323], [9.443, 0.418, 19.382], [7.894, 6.779, 19.252], [7.908, 5.807, 14.787], [7.299, 4.107, 18.647], [6.904, 6.975, 15.84], [0.35, 2.996, 14.533], [8.056, 0.755, 14.784], [8.896, 1.037, 11.956], [6.384, 1.039, 12.962], [1.227, 7.766, 15.68], [7.716, 8.496, 16.403], [9.978, 2.774, 16.179], [0.678, 9.482, 15.621], [9.951, 2.391, 18.646], [6.181, 6.067, 17.164], [9.167, 8.606, 14.091], [3.942, 4.82, 14.933], [2.131, 1.983, 18.06], [0.478, 1.477, 13.725]]}, "run_times": ["melt and quench of 2 cells with the learned potential PET-MAD, 64 runs (171 atoms): 2,789 to 5,677 s each on 4 vCPUs (AMD EPYC, Intel Xeon).", "r²SCAN relaxation, 128 runs (171 atoms): 146 to 1,477 s each on 16 vCPUs (AMD EPYC, Intel Xeon).", "HSE06 single point, 4 runs (171 atoms): 483 to 1,180 s each on 16 vCPUs (AMD EPYC, Intel Xeon)."]}